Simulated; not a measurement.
{"formula": "Ba3Mn2O8", "space_group": "R-3m", "property": "surface energy and band edges", "of": {"face": "(0 1 -1 2)", "termination": "O, with Ba at 0.18 Å beneath it as cut"}, "method": {"name": "r²SCAN+U (U = 1.7 eV on Mn) on a slab, with HSE06 for the band edges that are marked so", "program": "dft", "known_error": "Magnets with a gap are untested, and on ten faces of other crystals ionisation energies were on average 0.8 eV too low in r²SCAN and 0.4 eV off in HSE06, and up to 1.7 and 1.1 too low. No slab in those tests had a U."}, "notes": ["The slab was started in the crystal's magnetic order, and no other was tried at the face.", "The band edges are the crystal's own, and leave out the face's states in the gap.", "The moments are sizes, for each element's outermost atoms, however deep those lie. Each is within a sphere whose radius is about 0.4 of its atom's shortest bond, so a change in that bond at the face changes the value by that alone.", "The cut breaks 26.7 Ba–O (2.62 to 3.30 Å) bonds per nm², for the two new faces together.", "In the slab's middle, the orbitals that have a U started from the crystal's own filling. Near its faces they went on from a thinner slab's, which had started from that too. The free atoms were slightly shaken. The outer ions' other fillings weren't searched, and one may lie lower.", "The slab is bare and stoichiometric. A learned potential (PET-OMat) chose its cut and starting positions, from which r²SCAN+U relaxed it, with its middle held. A reconstruction may have been missed.", "The remaining notes are on the crystal's structure and ground state.", "In our tests on oxides, the gap in r²SCAN with a U missed measured ones by 0.5 eV on average, and was about as often too wide as too narrow.", "r²SCAN+U can choose the wrong magnetic order, or give one to a crystal that really has none."], "caution": "Some of these results are doubtful; see the notes after them.", "values": {"surface_energy_J_per_m2": 0.7, "ionisation_energy_eV": 4.74, "electron_affinity_eV": 2.62, "ionisation_energy_hse06_eV": 5.72, "electron_affinity_hse06_eV": 2.22, "gap_at_face_eV": 1.58, "filled_surface_states_above_valence_top_eV": 0.4, "empty_surface_states_below_conduction_bottom_eV": 0.15, "tensile_surface_stress_averaged_over_directions_N_per_m": 1.0, "outer_atoms_move_out_from_slab_middle_A": {"O": 0.14}, "moment_within_spheres_of_topmost_atoms_μB": {"Mn": 1.52}, "their_moment_within_spheres_in_the_crystal_μB": {"Mn": 1.53}}, "structure": {"cell": {"a": 5.718, "c": 21.442}, "sites": [["Ba", "3a", 0, 0, 0], ["Ba", "6c", 0, 0, 0.2069], ["Mn", "6c", 0, 0, 0.4071], ["O", "6c", 0, 0, 0.329], ["O", "18h", 0.1608, 0.8392, 0.5657]], "relaxed_in": "r²SCAN+U (U = 1.7 eV on Mn)", "starting_structure": "a measured one from the Crystallography Open Database", "slab": {"atoms": 65, "thickness_A": 22.5, "surface_cell": {"a": 5.72, "b": 7.87, "gamma": 90.0}}}, "ground_state": {"method": "r²SCAN+U", "program": "dft", "energy_above_hull_meV_per_atom": 0, "magnetic_order": "antiferromagnetic"}, "notes_on_the_results": {"notes": ["In HSE06 the crystal and the slab may have their open shells in different states, so its band edges are less sure."]}, "run_times": {"this_property": ["The learned potential PET-OMat, first guess at the structure, which DFT may not use (13 atoms): 8 s on 4 vCPUs (Intel Xeon).", "The learned potential PET-OMat, screening and relaxations of candidate slabs, 3 runs (at most 96 atoms): from 1.7 min (1 face) to 7.1 min (13 faces) on 16 vCPUs (AMD EPYC), summing to 11 min.", "r²SCAN+U relaxation in a fixed cell, 9 runs (spin-polarised): from 20 s (13 atoms, 4×4×4 k-mesh, 5 steps) to 6.9 min (130 atoms, 6 k-points, cell with vacuum, 7 steps) on 16 vCPUs (AMD EPYC), summing to 16 min.", "r²SCAN+U single point, 2 runs (13 atoms, spin-polarised): 17 s (4×4×4 k-mesh) and 35 s (72 k-points) on 4 vCPUs (AMD EPYC).", "r²SCAN+U single point, 10 runs (spin-polarised): from 15 s (26 atoms, 9 k-points, cell with vacuum) to 3.6 min (130 atoms, 6 k-points, cell with vacuum) on 16 vCPUs (AMD EPYC), summing to 11 min.", "r²SCAN+U single point with band energies, 3 runs (spin-polarised, cell with vacuum): from 2.2 min (39 atoms, 16 k-points, bands at 38 k-points) to 9.4 min (130 atoms, 6 k-points, bands at 17 k-points) on 16 vCPUs (AMD EPYC), summing to 15 min.", "r²SCAN+U single point with band energies (13 atoms, 49 k-points, bands at 1 k-point, spin-polarised): 14 s on 4 vCPUs (AMD EPYC).", "HSE06 single point with band energies (13 atoms, 49 k-points, bands at 4 k-points, spin-polarised): 49 s on 16 vCPUs (AMD EPYC).", "HSE06 single point, 2 runs (spin-polarised, cell with vacuum): 20 min (26 atoms, 9 k-points) and 36 min (39 atoms, 6 k-points) on 16 vCPUs (AMD EPYC).", "HSE06 single point (78 atoms, 4 k-points, spin-polarised, cell with vacuum): 2.7 h on 32 vCPUs (AMD EPYC).", "Together these used 116 vCPU-hours.", "These runs were for 3 cuts of its faces together."]}}